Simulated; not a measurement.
{"formula": "Zn2TiO4", "space_group": "C2/m", "property": "band gap", "method": {"name": "HSE06, without phonons or spin–orbit coupling, but for the values that name the coupling", "program": "dft", "known_error": "In our tests on 25 oxides of early transition metals to which it gave 2 to 4 eV, HSE06 missed the measured gap, mostly an edge of absorption, by 0.4 eV on average, and was usually too wide."}, "notes": ["Coordinates of k are in the reciprocal axes of the conventional cell."], "caution": "The crystal's structure or ground state is in some doubt; see the notes after the results.", "structure": {"cell": {"a": 10.548, "b": 3.067, "c": 5.178, "beta": 109.96}, "sites": [["Zn", "4i", 0.3303, 0, 0.3796], ["Ti", "2a", 0, 0, 0], ["O", "4i", 0.1348, 0, 0.3698], ["O", "4i", 0.4053, 0, 0.0986]], "relaxed_in": "r²SCAN", "starting_structure": "a calculated one from the Alexandria database"}, "values": {"band_gap_eV": 3.98, "gap_type": "indirect", "valence_top_at": "Γ", "conduction_bottom_at": "zone-boundary point k = (1, 0, 0)", "least_direct_gap_eV": 4.06, "least_direct_gap_at": "Γ", "band_gap_with_spin_orbit_eV": 3.97}, "measured": ["Measured on Zn2TiO4 (cubic inverse spinel, Fd-3m): optical gap 3.44 eV (direct Tauc plot, phase assigned within multiphase powder, diffuse reflectance Tauc plot).", "Measured on Zn2TiO4 (cubic inverse spinel, Fd-3m): optical gap 3.56 eV (direct Tauc plot, phase assigned within multiphase powder, diffuse reflectance Tauc plot)."], "ground_state": {"method": "r²SCAN", "program": "dft", "energy_above_hull_meV_per_atom": 72, "band_gap_eV": 2.69, "magnetic_order": "none"}, "notes_on_the_results": {"notes": ["The gap with spin–orbit coupling is HSE06's, less the 0.01 eV that the coupling takes from the gap in r²SCAN on this structure.", "The remaining notes are on the crystal's structure and ground state.", "Another structure of this formula, a measured one (COD 1544334) in space group P4_322, lies 60 meV per atom below the crystal."]}, "run_times": {"this_property": ["HSE06 single point with band energies (7 atoms, 135 k-points, bands at 7 k-points): 10 s on 16 vCPUs (AMD EPYC).", "r²SCAN+SOC single point with band energies (7 atoms, 135 k-points, with a search for the band edges over many further k-points): 6 s on 16 vCPUs (AMD EPYC).", "Together these used 4.3 vCPU-minutes.", "Of these, the runs added for a study of the band edges with spin–orbit coupling (methods run: r²SCAN+SOC) used 96 vCPU-seconds.", "A calculation may also rest on runs that weren't added for it."]}}